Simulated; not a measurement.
{"formula": "Y4Ge3", "space_group": "I-43d", "property": "phonon-limited electrical resistivity", "method": {"name": "An attempt at harmonic phonons and their coupling to the electrons by linear response in r²SCAN, without spin–orbit coupling, and then at the Boltzmann equation, whose result our own script scales to the converged plasma energy", "program": "dft", "known_error": "In our tests it gave 0.35 to 1.6 times the measured resistivities of 37 compounds, and typically 0.85 times. Those runs had passed the checks that this one failed."}, "notes": ["The DFT code relaxed the crystal again in r²SCAN, where its volume is the same. Linear response gave its harmonic phonons and their coupling to the electrons, on a mesh that stands for a supercell 15 Å wide. The electrons' smearing of 0.4 eV, with which the phonons were calculated, can hide a weak charge-density wave. For the sums over the Fermi surface, the phonons and their coupling were interpolated onto a much denser mesh."], "caution": "Some of these results are doubtful; see the notes after them.", "structure": {"cell": {"a": 8.847}, "sites": [["Y", "16c", 0.0648, 0.0648, 0.0648], ["Ge", "12a", 0.375, 0, 0.25]], "relaxed_in": "r²SCAN", "starting_structure": "a calculated one from the Alexandria database"}, "values": {"resistivity_300K_microohm_cm": null}, "ground_state": {"method": "r²SCAN", "program": "dft", "energy_above_hull_meV_per_atom": 0, "magnetic_order": "none"}, "notes_on_the_results": {"notes": ["No value is given. It is a semimetal or a poor metal, with a plasma energy of 0.6 eV in r²SCAN, whose few carriers depend too much on the functional and the mesh.", "The run's numbers follow all the same. They may be far off.", "By the Boltzmann equation, phonons give a perfect crystal 52.9 μΩ cm at 300 K.", "Carriers, in r²SCAN: a plasma energy of 0.56 eV, 0.04 states per eV per atom at the Fermi level, and a root mean square speed of 0.28 × 10⁶ m/s. The density of states is averaged over much less than 0.1 eV, and a mean over that range differs from it.", "Scattering: λ = 0.02, and λ_tr = 0.02 with each collision counted by how much it turns the current. Half of λ_tr comes from phonons under 14.7 meV. The lifetime, by Drude's formula, is 293 fs.", "In μΩ cm, the resistivity is 1207 λ_tr over the square of the plasma energy in eV, times 0.96 for how fully 300 K excites the phonons, and times 0.63 for the rest: the current favours the states that scatter least, and the bands change within kT of the Fermi level. With only the temperature and the phonons' excitation changed, as in Ziman's formula, it rises by 0.358% per K at 300 K, and falls to 8.65 μΩ cm at 77 K, where that formula errs high. Half of the resistivity at 77 K comes from phonons under 13.7 meV.", "The mean free path, weighted by the current, is 180 nm. A square wire 8 nm wide along an edge of the cubic cell would have 725 μΩ cm, if its walls scatter every electron diffusely. That isn't converged, so it isn't among the values.", "By Drude's formula, the resistivity is scaled from the plasma energy on the Fermi surface's mesh to the converged one. The mean free path isn't scaled, and its change with the mesh isn't given. With an eighth of the points on the mesh for the Fermi surface, the resistivity comes out 23% higher, and the wire's differs by 25%. The density of states on the mesh for the Fermi surface is 16% below the converged one, so λ is probably about as much too low. The figure that is given for the states at the Fermi level is the converged one, and not the mesh's. The phonons' own mesh wasn't refined."]}, "run_times": {"this_property": ["r²SCAN single point, 2 runs (14 atoms): 8 s (3×3×3 k-mesh) and 27 s (7×7×7 k-mesh) on 4 vCPUs (Intel Xeon).", "r²SCAN relaxation (14 atoms, 5×5×5 k-mesh, 2 steps): 8 s on 16 vCPUs (Intel Xeon).", "r²SCAN DFPT electron–phonon coupling with its ground state, Boltzmann resistivity and Eliashberg equations (14 atoms, 4×4×4 k-mesh, 2×2×2 q-mesh, 12×12×12 fine k- and q-mesh): 57 min on 60 vCPUs (Intel Xeon).", "Together these used 57 vCPU-hours."]}}